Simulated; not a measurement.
{"formula": "Ni4B3", "space_group": "Pnma", "property": "relaxed structure and ground state", "method": {"name": "r²SCAN+D4", "program": "dft", "in_general": "The crystal is relaxed with density functional theory in a plane-wave PAW code, using r²SCAN+D4, with spin. That is r²SCAN, a meta-GGA functional, with the D4 correction for dispersion forces. DFT starts from a learned potential's guess (PET-MAD or PET-OMat) where that lies near the starting structure, and from the starting structure too where the guess goes far. A few collinear magnetic orders are tried wherever a moment survives, and the relaxation keeps the starting symmetry unless such an order lowers it. All this is at 0 K, for perfectly ordered crystals, without zero-point energy, spin–orbit coupling or a Hubbard U. D4 adds an attraction between pairs of atoms, whose strength goes by their elements, their numbers of neighbours and their estimated charges, and a term for triples. For many elements the pairs' strength can change abruptly with the number of neighbours, which put steps of up to 40 meV per atom in the energies of their measured crystals as we scaled the cells. Such steps turned up with Be, Na, Mg, K, Ca, Cr, Mn, Fe, Co, Ni, Rb, Sr, Tc, Ru, Pd, In, Sn, Cs, Ba, Eu, Re, Os, Tl and Pb, though seldom with some of them. Smaller ones, of up to about 7 meV per atom, also turned up with some of the other elements, most often Mo and W."}, "notes": ["The dispersion term of r²SCAN+D4 can change abruptly with an atom's number of neighbours. As we scaled measured crystals' cells, this put steps of up to 12 meV per atom in the energies of some with Ni. We didn't check this crystal or its elements' references for such a step. One could make its cell and energy wrong."], "structure": {"cell": {"a": 11.794, "b": 2.972, "c": 6.49}, "sites": [["Ni", "4c", 0.0504, 0.25, 0.2508], ["Ni", "4c", 0.1232, 0.25, 0.669], ["Ni", "4c", 0.2995, 0.25, 0.8814], ["Ni", "4c", 0.3515, 0.25, 0.4923], ["B", "4c", 0.0254, 0.25, 0.9368], ["B", "4c", 0.2426, 0.25, 0.1846], ["B", "4c", 0.4603, 0.25, 0.9781]], "relaxed_in": "r²SCAN+D4", "starting_structure": "a measured one from the Crystallography Open Database", "before_relaxation": {"space_group": "Pnma", "cell": {"a": 11.954, "b": 2.982, "c": 6.568}, "sites": [["Ni", "4c", 0.0503, 0.25, 0.249], ["Ni", "4c", 0.1244, 0.25, 0.6675], ["Ni", "4c", 0.2998, 0.25, 0.8788], ["Ni", "4c", 0.3516, 0.25, 0.4912], ["B", "4c", 0.0315, 0.25, 0.9328], ["B", "4c", 0.2435, 0.25, 0.1792], ["B", "4c", 0.4644, 0.25, 0.9815]]}}, "values": {"volume_Å3_per_atom": 8.13, "density_g_per_cm3": 7.8, "formation_energy_eV_per_atom": -0.309, "band_gap_eV": 0.0, "magnetic_order": "none"}, "measured": ["Measured at an unlisted temperature: a = 11.954 Å, b = 2.982 Å and c = 6.568 Å (Acta Chemica Scandinavica, 1967; COD 1510943). The relaxed volume is 2.8% smaller. In the measured cell, the relaxed fractional coordinates put every atom within 0.08 Å of its measured place. One B atom's 2 nearest B in the measured crystal lie at a mean of 1.89 Å, and in the relaxed one the same atoms lie at a mean of 1.80 Å. Either the calculation or the measurement may be at fault, since published coordinates are often much less sure than the cell."], "notes_on_the_results": {"notes": ["Relaxed Ni₄B₃: space group Pnma, 28 atoms in the primitive cell, 8.13 Å³ per atom, 7.80 g/cm³", "Neighbours: Ni1 has 7 B at 2.05 to 2.31 Å and 6 Ni (2 at 2.46, 2 at 2.52 and 2 at 2.58 Å). Ni2 has 6 B (1 at 2.09, 1 at 2.15 and 4 at 2.17 Å) and 7 Ni at 2.50 to 2.59 Å. Ni3 has 4 B (1 at 2.00, 2 at 2.02 and 1 at 2.08 Å) and 8 Ni at 2.43 to 2.60 Å. Ni4 has 6 B at 2.10 to 2.37 Å and 7 Ni at 2.43 to 2.60 Å. B1 and B3 have 2 B at 1.78 to 1.80 Å (111 to 113° apart) and 7 Ni at 2.00 to 2.17 Å. B2 has 9 Ni at 2.02 to 2.37 Å.", "Formation energy: −0.309 eV per atom, from ferromagnetic fcc Ni (space group Fm-3m) and α-rhombohedral B (space group R-3m).", "Magnetism: no moments. No lower state came from starting with parallel or opposed spins.", "Band gap (r²SCAN+D4): none, so it is a metal. The density of states at the Fermi level, averaged over about 0.1 eV, is 0.38 per eV per atom."]}, "run_times": {"this_calculation": ["The learned potential PET-OMat, first guess at the structure, which DFT may not use (28 atoms): 8 s on 4 vCPUs (Intel Xeon).", "r²SCAN+D4 single point, 2 runs (28 atoms): 23 s (144 k-points, light settings) and 31 s (42 k-points, spin-polarised) on 4 vCPUs (AMD EPYC).", "r²SCAN+D4 single point, 11 runs: from 9 s (28 atoms, 160 k-points, light settings) to 60 s (28 atoms, 144 k-points, spin-polarised, light settings) on 16 vCPUs, summing to 4.7 min.", "r²SCAN+D4 relaxation (28 atoms, 168 k-points, 6 steps): 26 s on 16 vCPUs (AMD EPYC).", "r²SCAN+D4 single point with band energies (28 atoms, 198 k-points, bands at 190 k-points): 30 s on 16 vCPUs (AMD EPYC).", "Together these used 93 vCPU-minutes."]}}